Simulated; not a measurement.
{"formula": "TiVO3", "space_group": "R-3", "property": "Bader charges", "method": {"name": "r²SCAN+U (U = 1.4 eV on Ti and 1 eV on V), with Bader's analysis of the density", "program": "our DFT code", "known_error": "In our tests on over 100 crystals, our DFT code's and VASP's mean charges of an element differed by 0.01 e in the median, and by about 0.3 e at most, in perchlorates, where our DFT code's match a calculation with all the electrons."}, "notes": ["A Bader charge is not an oxidation state: in a salt it's usually smaller, and in an alloy it also counts how the atoms share the space.", "Our own script averages the atoms' charges, and gives any maximum of the density on a bond between two like atoms of a non-metal or metalloid to those atoms.", "The remaining notes are on the crystal's structure and ground state.", "In our tests on oxides, the gap in r²SCAN with a U missed measured ones by 0.5 eV on average, and was about as often too wide as too narrow.", "r²SCAN+U can choose the wrong magnetic order, or give one to a crystal that really has none."], "structure": {"cell": {"a": 5.081, "c": 14.08}, "sites": [["Ti", "6c", 0, 0, 0.1466], ["V", "6c", 0, 0, 0.3465], ["O", "18f", 0.0177, 0.3162, 0.7542]], "relaxed_in": "r²SCAN+U (U = 1.4 eV on Ti and 1 eV on V)", "starting_structure": "a calculated one from the Materials Project"}, "values": {"mean_charges_e": {"Ti": 2.3, "V": 1.63, "O": -1.31}, "mean_basin_volumes_Å3": {"Ti": 7.0, "V": 9.3, "O": 12.0}}, "ground_state": {"method": "r²SCAN+U", "program": "our DFT code", "energy_above_hull_meV_per_atom": 0, "magnetic_order": "antiferromagnetic"}, "run_times": {"this_property": ["Our DFT code, r²SCAN+U single point with Bader charges (20 atoms, 242 k-points, spin-polarised): 24 s on 16 vCPUs (AMD EPYC)."]}}